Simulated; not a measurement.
{"formula": "Co3Pt13", "space_group": "Amm2", "property": "orbital make-up of the electronic states", "method": {"name": "r²SCAN, with Löwdin's projections of the states", "program": "our DFT code", "known_error": "In our tests on 61 crystals, our DFT code and VASP agreed within 0.05 eV on a centre and 1 point on a share nine times in ten, but another choice of orbitals often changes a share by 10 to 60% of itself, and typically moves a centre by 0.1 eV, or by 0.3 for an early metal's d and 0.7 for a metal's p."}, "notes": ["Our DFT code projects the states on free atoms' orbitals, made orthogonal by Löwdin's method, and our own script averages over energy, so counts and shares are approximate.", "A shell's centre is the mean energy of the middle 80% of its filled states, over all its element's atoms, and its marks are the means around their 10% and 90% points. Its count includes its share of the bonds, so a formally empty shell has one too.", "Energies are from the Fermi level, and states are counted down to −12 eV. A shell may have gaps between its marks, so its centre is a mean and needn't be a level. Weight in a distant band can pull a mark far out, and the centre too.", "Densities of states are of both spins, and are converged to about 5%, except beside narrow peaks and in dips. Those at the Fermi level are averaged over about 0.1 eV, so beside a steep edge they take in its tail.", "The rest of the states lies in shells that aren't named, such as most elements' outer s, or in no orbital, as between the atoms. Most metals' empty p shells aren't projected on, so their neighbours' counts and shares take in part of that weight.", "These states are calculated without spin–orbit coupling, which would split Pt 5d.", "The remaining notes are on the crystal's structure and ground state.", "r²SCAN puts the magnetic metals Cr, Fe and Co too low in energy beside many of their compounds, so one that has been made can seem unstable, most of all where that element is among its competing phases.", "r²SCAN can give a metal moments that are too large, or that the real one lacks, and can choose the wrong order."], "values": {"filled_shells": {"Co 3d": {"electrons_per_atom": 7.5, "centre_eV": -3.04, "lower_mark_eV": -5.3, "upper_mark_eV": -0.8}, "Pt 5d": {"electrons_per_atom": 9.0, "centre_eV": -3.5, "lower_mark_eV": -6.2, "upper_mark_eV": -0.8}}, "states_at_the_fermi_level_per_eV_per_atom": 0.97, "mean_states_per_eV_per_atom_in_ranges_from_the_fermi_level": {"−1.5 to 0 eV": 1.24, "−0.3 to 0 eV": 1.16, "0 to 0.3 eV": 0.94, "0 to 1.5 eV": 0.73}, "shares_at_the_fermi_level_percent": {"Pt 5d": 73, "Co 3d": 19, "the rest": 8}, "states_at_the_fermi_level_per_eV_per_atom_of_its_element": {"Co 3d": 0.98, "Pt 5d": 0.87}}, "structure": {"cell": {"a": 5.499, "b": 9.097, "c": 9.465}, "sites": [["Co", "2a", 0, 0, 0], ["Co", "4c", 0.2526, 0, 0.2391], ["Pt", "2a", 0, 0, 0.4849], ["Pt", "2b", 0.5, 0, -0.0022], ["Pt", "2b", 0.5, 0, 0.4833], ["Pt", "4c", 0.2488, 0, 0.744], ["Pt", "4d", 0, 0.2434, 0.321], ["Pt", "4e", 0.5, 0.2425, 0.3192], ["Pt", "8f", 0.2472, 0.2407, 0.0712]], "relaxed_in": "r²SCAN", "starting_structure": "a calculated one from the Alexandria database"}, "ground_state": {"method": "r²SCAN", "program": "our DFT code", "energy_above_hull_meV_per_atom": 88, "magnetic_order": "ferromagnetic"}, "notes_on_the_results": {"notes": ["Within 1.5 eV of the Fermi level the density of states, per eV and atom and averaged over about 0.1 eV, is highest (1.35) at −1.30 eV. Within 1.5 eV of the Fermi level it is lowest (0.34) at the upper end of that range."]}, "run_times": {"this_property": ["Our DFT code, r²SCAN single point with density of states (16 atoms, 252 k-points, 1,200-point k-mesh for the density of states, spin-polarised): 18 min on 16 vCPUs (AMD EPYC)."]}}